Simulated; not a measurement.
{"formula": "RbLiSrCl4", "space_group": "P2_1/m", "property": "refractive index and optical absorption", "method": {"name": "r²SCAN+rVV10 by independent particles, moved to HSE06's gap, without excitons, local fields, phonons or spin–orbit coupling", "program": "dft", "known_error": "In our tests on 54 crystals with direct gaps over 1.2 eV, it missed the refractive index measured below the gap by 3% on average, while Abbe numbers were about a quarter too high, and absorption near the edge was often only half the measured."}, "notes": ["The onsets rest on HSE06's gap, which is too narrow in such halides, and leave out excitons, which lower a real edge and so take back part of that error. In our tests on five, that gap lay from 1.5 eV under the measured edge of absorption to 0.3 above it.", "The remaining notes are on the crystal's structure and ground state.", "The gap of a halide in r²SCAN+rVV10 is typically 25 to 35% too narrow, by our tests."], "values": {"refractive_index_at_long_wavelengths": 1.64, "electronic_permittivity": 2.68, "refractive_index_at_589_nm": 1.66, "refractive_index_at_589_nm_by_polarisation": {"along b": 1.65, "nearly perpendicular to the bc plane": 1.66, "at 6° from c": 1.67}, "birefringence_at_long_wavelengths": 0.018, "birefringence_at_589_nm": 0.019, "abbe_number": 49, "onset_of_direct_absorption_at_1_per_μm_eV": 6.74, "onset_above_band_gap_eV": 0.32, "onset_of_direct_absorption_at_10_per_μm_eV": 7.47, "direct_absorption_at_589_nm_per_μm": 0, "efficiency_of_an_ideal_solar_cell_0.5_μm_thick_by_direct_absorption_percent": 0.0}, "structure": {"cell": {"a": 6.722, "b": 6.769, "c": 8.836, "beta": 109.27}, "sites": [["Rb", "2e", 0.2391, 0.25, 0.4376], ["Li", "2e", 0.7203, 0.25, 0.8106], ["Sr", "2e", 0.271, 0.25, 0.9459], ["Cl", "2e", 0.9184, 0.25, 0.646], ["Cl", "2e", 0.9277, 0.25, 0.0756], ["Cl", "4f", 0.4855, -0.0046, 0.7784]], "relaxed_in": "r²SCAN+rVV10", "starting_structure": "a calculated one from the Alexandria database"}, "ground_state": {"method": "r²SCAN+rVV10", "program": "dft", "energy_above_hull_meV_per_atom": 38, "magnetic_order": "none"}, "notes_on_the_results": {"notes": ["Every transition is moved up by 0.72 eV, which makes the least direct gap 6.42 eV, as in HSE06. That is also its band gap.", "The transition across r²SCAN+rVV10's least direct gap, at Γ, is allowed: its Kane energy 2|p|²/m is 1.27 eV, as a mean over polarisations.", "Direct absorption that is under 1 per μm, but can still matter in a thick piece, begins at the least direct gap of 6.42 eV.", "Some polarisation reaches 1 per μm at 6.45 eV, and at 6.92 eV all of them do, a spread of 0.47 eV. The first polarisation lies along b and the last along c, 90° apart.", "Up to 13 eV, the mean ε₂, smoothed by 0.1 eV, has a peak of 4.5 at 9.5 eV."]}, "run_times": {"this_property": ["HSE06 single point with band energies (14 atoms, 18 k-points, bands at 3 k-points): 19 s on 16 vCPUs (Intel Xeon).", "r²SCAN+rVV10 single point with independent-particle optics (14 atoms, 48 k-points, 24-point k-mesh for the optics, 134 bands, k·p interpolation between the k-points): 2.1 min on 4 vCPUs (Intel Xeon).", "r²SCAN+rVV10 single point with independent-particle optics (14 atoms, 48 k-points, 1 k-point for the optics, 53 empty bands): 58 s on 4 vCPUs (Intel Xeon).", "Together these used 17 vCPU-minutes."]}}